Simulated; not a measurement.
{"formula": "Sr4RuO6", "space_group": "R-3c", "property": "refractive index and optical absorption", "method": {"name": "r²SCAN by independent particles, moved to HSE06's gap, without excitons, local fields, phonons or spin–orbit coupling", "program": "dft", "known_error": "We have no test on magnets, and in our tests on 54 other crystals with direct gaps over 1.2 eV, it missed the refractive index measured below the gap by 3% on average."}, "notes": ["The onsets share the error of HSE06's gap. In our one test on a magnet of a 4d or 5d metal HSE06's gap was about 2 eV wider than the measured one, and in 44 magnetic insulators of 3d metals it missed by 0.7 eV on average.", "The remaining notes are on the crystal's structure and ground state.", "r²SCAN can choose the wrong magnetic order, or give one to a crystal that really has none."], "caution": "Some of these results are doubtful; see the notes after them.", "values": {"refractive_index_at_long_wavelengths": 2.06, "electronic_permittivity": 4.24, "refractive_index_at_589_nm": 2.17, "refractive_index_at_589_nm_by_polarisation": {"across c": 2.16, "along c": 2.18}, "birefringence_at_long_wavelengths": 0.035, "birefringence_at_589_nm": 0.023, "abbe_number": null, "onset_of_direct_absorption_at_1_per_μm_eV": 2.18, "onset_above_band_gap_eV": 0.24, "onset_of_direct_absorption_at_10_per_μm_eV": 3.14, "direct_absorption_at_589_nm_per_μm": 0.58, "efficiency_of_an_ideal_solar_cell_0.5_μm_thick_by_direct_absorption_percent": 9.9}, "structure": {"cell": {"a": 9.791, "c": 11.759}, "sites": [["Sr", "6a", 0, 0, 0.25], ["Sr", "18e", 0.3639, 0, 0.25], ["Ru", "6b", 0, 0, 0], ["O", "36f", 0.0275, 0.1842, 0.4018]], "relaxed_in": "r²SCAN", "starting_structure": "a calculated one from the Alexandria database"}, "ground_state": {"method": "r²SCAN", "program": "dft", "energy_above_hull_meV_per_atom": 0, "magnetic_order": "antiferromagnetic"}, "notes_on_the_results": {"notes": ["Every transition is moved up by 1.41 eV, which makes the least direct gap 1.94 eV, as in HSE06. That is also its band gap.", "The transition across r²SCAN's least direct gap, at Γ, is forbidden or nearly so: its Kane energy 2|p|²/m is under 0.01 eV. No transition at that point up to 3.0 eV higher has a mean Kane energy of 1 eV.", "The polarisations' onsets lie close together: their spread, from where one reaches 1 per μm to where all do, is 0.02 eV.", "Up to 9 eV, the mean ε₂, smoothed, has 5 peaks, of which the lowest in energy and the most prominent are 0.21 at 2.2 eV, 1.2 at 3.2 eV, 2.8 at 4.4 eV and 5.6 at 8.1 eV.", "Light of 589 nm lies above the direct gap, so the index there is the real part of a complex one, which we haven't tested and which can change fast with the wavelength. The mean index rises by 0.0453 from 656 to 486 nm, for an Abbe number of 25.8, which doesn't count, since the crystal absorbs at or near those wavelengths.", "Sunlight (AM1.5G) offers 15.9 mA/cm² above the band gap of 1.94 eV, of which a film 500 nm thick on a mirror, with no reflection at its front, absorbs 6.6. With only the radiative loss of a perfect absorber with that gap, a film's efficiency would be 9.9%. That is as uncertain as the absorption near the edge.", "The shift exceeds the gap that it corrects, so the strength of the absorption near the edge is uncertain. Where that absorption is strong, the index is uncertain too, even at long wavelengths. In a magnet one shift for all transitions is crude, and those within an ion's own shell, which colour many such crystals, are missing.", "HSE06 can hold up moments and open a false gap in a compound of a 4d or 5d metal that is really a metal, as many ruthenates and molybdates are.", "The remaining notes are on the crystal's structure and ground state.", "Without a U, the gap in r²SCAN of a compound with moments on an open d shell can be several times too narrow.", "The ground state leaves out spin–orbit coupling, which is strong on Ru, and can change or remove the moments, and with them the order and any gap."]}, "run_times": {"this_property": ["HSE06 single point (22 atoms, 3×3×3 k-mesh, spin-polarised): 87 s on 16 vCPUs (AMD EPYC).", "r²SCAN single point with independent-particle optics, 2 runs (22 atoms, 128 k-points, spin-polarised): 33 s (1 k-point for the optics, 79 empty bands) and 12 min (119 empty bands) on 16 vCPUs (AMD EPYC).", "Together these used 3.7 vCPU-hours."]}}